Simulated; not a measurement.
{"material": "amorphous Si₅₆Mg₃₉Ti₅ oxide", "nominal_atomic_percent": {"Mg": 14.94, "O": 61.69, "Si": 21.46, "Ti": 1.92}, "how_its_cells_were_made": "The learned potential PET-MAD-S 1.6 cooled 6 melts of about 100 atoms (starting temperature 3300 to 4000 K) at 73 to 88 K/ps, with its pressure corrected to DFT's, to 45% of their starting temperature, and then to 300 K in a few ps. VASP, in r²SCAN+rVV10 without spin, then relaxed each glass's atoms and volume at 0 K. Springs kept the hot anions from pairing. So fast a quench leaves more disorder than a real glass has, and the composition may really crystallise or unmix.", "cells": 6, "density": {"method": "The volume that VASP's r²SCAN+rVV10 gave after the learned potential's quench.", "known_error": "It was 4% from the measured density (root mean square) in 45 oxide glasses and dense films.", "g_per_cm3": 2.76}, "thermal_conductivity": {"method": "Calculated by the harmonic theory of Allen and Feldman, in r²SCAN+rVV10 without spin, by our plane-wave PAW DFT code. That relaxed each cell's atoms again at its volume, to 0.003 eV/Å, and found its force constants by perturbation theory, at 500 eV and Γ. They were interpolated to 4×4×4 wavevectors, with the long-ranged forces of the Born charges. A mode's diffusivity sums its couplings to the others by the heat flux, and we gave that sum's delta function a Gaussian's standard deviation of 1.4 meV, which is four spacings of the lower half of the modes. The modes have Bose–Einstein statistics, and the structure is frozen at every temperature. Anharmonicity, the long free paths of sound waves, any electrons' heat and a film's interfaces are left out.", "known_error": "It usually reads low, and it failed its check on films. For about 55 bulk oxide glasses at room temperature, it gave a median 0.8 of the measured value, and 0.65 to 1.1 for eight in ten. About a quarter of those were measured as diffusivities, which we multiplied by our own heat capacities. For 19 oxide and nitride films the median was 0.8 too, but that range was 0.5 to 1.6, and it predicted the changes between one laboratory's films no better than assuming none. In–Zn and In–Ga–Zn oxides read 0.45 to 0.75, and no oxide of Hf or Zr could be checked. Other temperatures are nearly unchecked, and the cold values can be much lower still, as Si₃N₄'s was at 100 K.", "numerical_tests": "In tests on three to fourteen oxide cells each, other k-points, a higher cutoff or HSE06 moved the value at 300 K by under 2%. Twice the atoms moved Al₂O₃'s by 2%, and SiO₂'s by −1 ± 8%. VASP's force constants, with our own sum, agreed within 3% in two cells.", "at_300_k_w_per_m_k": 1.05, "its_standard_error_over_the_cells": 0.03, "by_cell_at_300_k_w_per_m_k": {"1": 1.03, "2": 1.12, "3": 1.12, "4": 0.981, "5": 0.974, "6": 1.07}, "thermal_diffusivity_at_300_k_mm2_per_s": 0.486, "by_temperature_w_per_m_k": {"100 K": 0.489, "150 K": 0.711, "200 K": 0.864, "250 K": 0.972, "300 K": 1.05, "400 K": 1.15, "500 K": 1.21, "600 K": 1.25}}, "minimum_thermal_conductivity": {"method": "Cahill and Pohl's formula, for comparison, with the speeds of sound from Voigt's averages of VASP's r²SCAN+rVV10 elastic constants. For those a learned potential proposed how the ions follow a strain.", "known_error": "For about 75 oxides and nitrides, the value at 300 K was a median 1.0 times the measured one, and 0.7 to 1.6 for eight in ten. Such cells' Young's moduli average about a fifth under the measured ones, so the speeds are probably a tenth low.", "longitudinal_and_transverse_speeds_km_per_s": [6.41, 3.57], "at_300_k_w_per_m_k": 1.2, "at_high_temperature_w_per_m_k": 1.4}, "thermodynamics": {"method": "Our harmonic sums over the same r²SCAN+rVV10 modes of our DFT code, at constant volume.", "known_error": "They weren't checked against measurements. They leave out anharmonicity, expansion, the glass transition and the configurational entropy.", "heat_capacity_j_per_g_k": {"100 K": 0.271, "150 K": 0.441, "200 K": 0.581, "250 K": 0.693, "300 K": 0.783, "400 K": 0.913, "500 K": 0.997, "600 K": 1.05}, "vibrational_entropy_at_300_k_j_per_k_and_mole_of_atoms": 14.8, "zero_point_energy_mev_per_atom": 93.0}, "vibrations": {"method": "Our sums over the same harmonic r²SCAN+rVV10 modes and Allen–Feldman diffusivities of our DFT code, with the cells pooled. A participation ratio is 1 where all atoms share a mode's energy equally.", "known_error": "They weren't checked against measurements. In four cells of various glasses, VASP's wavenumbers agreed within about 5 cm⁻¹ (root mean square). So small a cell describes the lowest band poorly, and overstates a localised mode's participation ratio.", "columns": ["per cent of the modes", "their mean diffusivity in mm²/s", "per cent of the conductivity at 300 K", "their mean participation ratio at Γ", "per cent of the infrared intensity at Γ, by the Born charges of every cell"], "by_wavenumber_per_cm": {"0 to 100": [4.5, 0.951, 13.5, 0.44, 0.4], "100 to 200": [13.1, 0.668, 26.8, 0.5, 1.9], "200 to 300": [14.9, 0.545, 23.1, 0.44, 4.5], "300 to 400": [14.1, 0.454, 16.4, 0.46, 8.2], "400 to 500": [12.9, 0.366, 10.5, 0.46, 10.8], "500 to 600": [9.4, 0.29, 5.1, 0.38, 9.3], "600 to 700": [5.3, 0.171, 1.4, 0.25, 5.1], "700 to 800": [4.8, 0.149, 0.9, 0.19, 5.5], "800 to 900": [3.2, 0.111, 0.3, 0.12, 8.6], "900 to 1000": [6.7, 0.154, 0.7, 0.17, 21.2], "1000 to 1100": [7.2, 0.213, 0.8, 0.19, 15.9], "1100 to 1200": [3.3, 0.233, 0.3, 0.09, 7.3], "1200 to 1300": [0.5, 0.114, 0.0, 0.03, 1.4]}}, "dielectric_response": {"method": "Perturbation theory in r²SCAN+rVV10 by our DFT code, on a shifted 2×2×2 mesh, with the ions' part from the harmonic modes at Γ. One soft mode can dominate that part in a cell, so these are medians over every cell.", "known_error": "These weren't themselves checked against measurements. In 356 oxide cells both constants were a median 2% above those of a method in VASP, whose static constant erred by about 25% against measured oxides. That one was 1.6 to 1.8 times too high for five of nine films with much La or Zr, and only 0.4 to 0.6 of the four highest measured constants, those of Nb₂O₅, SrTa₂O₆, LaLuO₃ and a bismuth borate.", "electronic_dielectric_constant": 2.62, "static_dielectric_constant": 6.97, "mean_born_charges_e": {"Mg": 2.05, "O": -1.72, "Si": 3.16, "Ti": 3.99}}, "run_times": ["r²SCAN+rVV10 relaxation, perturbation theory with a field and Allen–Feldman sums in our DFT code, 6 runs (99 to 102 atoms): 300 to 491 s each on 16 vCPUs (AMD EPYC)."]}